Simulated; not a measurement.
{"formula": "YNiAl2", "space_group": "Cmcm", "property": "relaxed structure and ground state", "method": {"name": "B3LYP", "program": "dft", "in_general": "The crystal is relaxed with density functional theory in a plane-wave PAW code, using B3LYP, a hybrid functional that was fitted to molecules, with a fifth of exact exchange, with spin. DFT starts from a learned potential's guess (PET-MAD or PET-OMat) where that lies near the starting structure, and from the starting structure too where the guess goes far. A few collinear magnetic orders are tried wherever a moment survives, and the relaxation keeps the starting symmetry unless such an order lowers it. All this is at 0 K, for perfectly ordered crystals, without zero-point energy, spin–orbit coupling, a Hubbard U or long-range dispersion forces. Here r²SCAN relaxes each crystal first and searches its magnetic orders. B3LYP then relaxes it again on a coarser k-mesh, and its energy is corrected to the usual mesh by the change that r²SCAN shows between the two. In HSE06, where we tested it, that leaves an error of about 2 meV per atom in an insulator, and up to 20 in a metal. Where both functionals give a crystal no moments and a gap of over 0.15 eV, and r²SCAN shows that the coarser mesh displaces its structure, that is corrected in the same way.", "caveats": ["Elemental Ni's magnetic order and energy are in doubt, since its d orbitals have several states. In our tests in HSE06, a ferromagnet of lower symmetry lay 0.05 eV per atom below the cubic one that was compared."]}, "notes": ["B3LYP began from r²SCAN's result, and ran on a coarser k-mesh. Its energy is corrected to the usual mesh by the change that r²SCAN shows between the two, which in a metal leaves it uncertain by 5 to 20 meV per atom.", "Elemental Ni's magnetic order and energy are in doubt, since its d orbitals have several states. In our tests in HSE06, a ferromagnet of lower symmetry lay 0.05 eV per atom below the cubic one that was compared."], "structure": {"cell": {"a": 4.025, "b": 10.486, "c": 6.873}, "sites": [["Y", "4c", 0, 0.0587, 0.25], ["Ni", "4c", 0, 0.7824, 0.25], ["Al", "8f", 0, 0.3382, 0.0557]], "relaxed_in": "B3LYP", "starting_structure": "a calculated one from the Materials Project", "before_relaxation": {"space_group": "Cmcm", "cell": {"a": 4.018, "b": 10.292, "c": 6.85}, "sites": [["Y", "4c", 0, 0.0592, 0.25], ["Ni", "4c", 0, 0.7838, 0.25], ["Al", "8f", 0, 0.3381, 0.0557]]}}, "values": {"volume_Å3_per_atom": 18.13, "density_g_per_cm3": 4.62, "formation_energy_eV_per_atom": -0.784, "band_gap_eV": 0.0, "magnetic_order": "none"}, "notes_on_the_results": {"notes": ["Relaxed YNiAl₂: space group Cmcm, 8 atoms in the primitive cell, 18.13 Å³ per atom, 4.62 g/cm³", "Neighbours: Y has 3 Ni (1 at 2.90 and 2 at 3.09 Å), 10 Al (4 at 3.10, 2 at 3.22 and 4 at 3.34 Å) and 2 Y at 3.65 Å. Ni has 6 Al (2 at 2.45 and 4 at 2.49 Å) and 3 Y (1 at 2.90 and 2 at 3.09 Å). Al has 3 Ni (1 at 2.45 and 2 at 2.49 Å), 3 Al (1 at 2.67 and 2 at 2.84 Å) and 5 Y (2 at 3.10, 1 at 3.22 and 2 at 3.34 Å).", "Formation energy: −0.784 eV per atom, from hcp Y (space group P6_3/mmc, antiferromagnetic in the lowest state that our search found in B3LYP, unlike the real metal), ferromagnetic fcc Ni (space group Fm-3m) and fcc Al (space group Fm-3m).", "Magnetism: no moments. No lower state with moments came from a search in r²SCAN, or from a start with high spins in B3LYP.", "r²SCAN had relaxed the crystal to 17.73 Å³ per atom.", "Band gap (B3LYP): none, so it is a metal."]}, "run_times": {"this_calculation": ["r²SCAN single point, 12 runs: from 5 s (8 atoms, 96 k-points) to 55 s (16 atoms, 150 k-points, spin-polarised, light settings) on 4 vCPUs, summing to 3.1 min.", "r²SCAN single point, 3 runs (spin-polarised, light settings): from 7 s (8 atoms, 240 k-points) to 18 s (16 atoms, 150 k-points) on 16 vCPUs, summing to 32 s.", "r²SCAN relaxation (8 atoms, 300 k-points, 5 steps): 11 s on 4 vCPUs (AMD EPYC 9R45).", "B3LYP single point, 3 runs (8 atoms, 96 k-points): from 34 s to 2.8 min (spin-polarised) on 16 vCPUs, summing to 6.0 min.", "B3LYP relaxation (8 atoms, 96 k-points, 6 steps): 5.5 min on 16 vCPUs (AMD EPYC).", "Together these used 3.4 vCPU-hours."]}}